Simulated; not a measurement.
{"formula": "HfS2", "space_group": "P-3m1", "property": "a dopant's or impurity's charge states, levels and formation energy", "of": {"defect": "Bi on Hf's site"}, "series": ["Guests on Hf's site in HfS2 (P-3m1)", "Bi on Hf's site in different crystals"], "results": {"r²SCAN+rVV10": {"method": {"name": "r²SCAN+rVV10 supercell at one k-point, searched from several starting structures in PBEsol, corrected for its size, and set against HSE06's band edges, with the energies of the states that are stable or nearly so from a larger supercell of 108 atoms at four k-points", "program": "VASP 6.6.1 for the supercells and the alignment of the band edges, and our DFT code for the host's permittivities, gap in HSE06 and competing phases, with our own scripts for the search, the relaxations and the size correction", "known_error": "As it's run here, 16 levels of single donors were 0.12 eV from measured ones on average, or 39% of their mean depth. It gave no value for 4 more, which may be the harder ones. The tests of the method as it's run here weren't blind: the calculation, and our rules for which values count, were refined after results on those cases had been seen, though nothing was fitted to them. With earlier builds and no larger supercell, a blind test missed our pass mark on 20 donors, whose depths were 0.15 eV from measured ones on average (75% of the mean depth). Formation energies were checked only for 8 interstitial 3d metals in Si, and were 0.43 eV (16%) from measured ones on average, and mostly too low.", "formation_energies": "They are VASP's, all lowered by 0.07 eV, which is our DFT code's difference from it on single points at a charge of −1, each with its own elements. That is because VASP's PAW files here are lighter."}, "values": {"host_band_gap_in_HSE06_eV": 1.85, "stable_charges": [0, -1], "further_charges_may_be_stable": true, "transition_levels": [{"charges": "0/-1", "above_valence_band_eV": null, "below_conduction_band_eV": null}], "formation_energy_with_fermi_level_at_valence_band_top_eV": {"0": null, "-1": 1.6}, "formation_energy_with_fermi_level_in_mid_gap_eV": 0.67, "growth_for_these_energies": {"favours_the_defect": "most", "chemical_potentials_from_elements_at_0_K_eV": {"Bi": -0.9, "Hf": -5.1}, "in_equilibrium_with": ["solid Bi₂S₃ from the Materials Project", "solid HfS₃ from the Materials Project"]}}, "bader_charges": {"method": "Bader's partition of r²SCAN+rVV10's density in our DFT code, on VASP's structures and spins, in units of e. They are usually much smaller than formal charges.", "by_the_cell's_charge": {"−1": {"guest": 1.38, "atom_that_it_replaces": 2.25, "nearest_neighbours": [{"element": "S", "count": 6, "mean_charge": -1.05, "in_the_perfect_crystal": -1.12}]}}}, "second_code": {"method": "Our DFT code repeated the stable states in r²SCAN+rVV10 as single points on VASP's structures and spins, with its own PAW files and its own energies of the elements. It then searched each for a lower electronic state, with the spin free and the atoms held. The structures, the band edges, any change in a larger supercell and any hydrogen-like estimate are taken from the first calculation, so those aren't checked.", "formation_energy_from_the_elements_in_mid_gap": {"VASP_eV": 4.94, "dft_eV": 4.88, "difference_as_percent": -1.3}, "search_by_charge": {"−1": "It found no state more than 0.05 eV lower."}}}, "HSE06": {"method": {"name": "HSE06 supercell at one k-point, with the atoms relaxed from where r²SCAN+rVV10 left them after a search in PBEsol, and corrected for its size, with r²SCAN+rVV10's changes of energy in a larger supercell of 108 atoms at four k-points", "program": "Our DFT code, after the semilocal runs in VASP 6.6.1, with our own scripts for the search, the relaxations and the size correction", "known_error": "As it's run here, 19 levels of single donors were 0.10 eV from measured ones on average, or 32% of their mean depth. It gave no value for 1 more, which may be the harder ones. The tests of the method as it's run here weren't blind: the calculation, and our rules for which values count, were refined after results on those cases had been seen, though nothing was fitted to them. With an earlier build of VASP, no larger supercell and the atoms held, a blind test missed our pass mark on 20 donors, whose depths were 0.13 eV from measured ones on average (59% of the mean depth)."}, "values": {"host_band_gap_eV": 1.86, "stable_charges": [0, -1], "further_charges_may_be_stable": true, "transition_levels": [{"charges": "0/-1", "above_valence_band_eV": 0.3, "below_conduction_band_eV": 1.56}], "capture_of_a_carrier": {"charge_before": 0, "captures": "electron", "zero_phonon_line_eV": 1.56, "relaxation_energy_eV": 0.3, "mean_phonon_energy_meV": 32, "huang_rhys_factor": 9.3, "classical_barrier_to_nonradiative_capture_eV": 1.33, "emission_peak_if_radiative_eV": 1.26, "emission_width_at_300_K_eV": 0.31}}}, "DD-RSH-CAM": {"method": {"name": "DD-RSH-CAM supercell at one k-point, with the atoms relaxed from where r²SCAN+rVV10 left them after a search in PBEsol, and corrected for its size, with r²SCAN+rVV10's changes of energy in a larger supercell of 108 atoms at four k-points", "program": "Our DFT code, after the semilocal runs in VASP 6.6.1, with our own scripts for the search, the relaxations and the size correction", "known_error": "As it's run here, 20 levels of single donors were 0.15 eV from measured ones on average, or 50% of their mean depth, and mostly too deep. The tests of the method as it's run here weren't blind: the calculation, and our rules for which values count, were refined after results on those cases had been seen, though nothing was fitted to them. With an earlier build of VASP, no larger supercell and the atoms held, a blind test missed our pass mark on 17 donors, whose depths were 0.19 eV from measured ones on average (79% of the mean depth)."}, "values": {"host_band_gap_eV": 2.07, "stable_charges": [0, -1], "further_charges_may_be_stable": true, "transition_levels": [{"charges": "0/-1", "above_valence_band_eV": 0.47, "below_conduction_band_eV": 1.59}]}}}, "formation_energy_from_the_elements_in_mid_gap": {"about": "The guest comes from its element at 0 K, and any atom that it replaces returns to its own, so no compound limits their chemical potentials. The Fermi level is in the middle of HSE06's gap, and each method has its own lowest charge there. The elements have r²SCAN's structures and magnetic orders in each method, but for weak moments and moves worth under 0.05 eV, and any change that r²SCAN found in a larger supercell is added in each. Unless it's noted otherwise, the r²SCAN and rev-vdW-DF2 values are VASP's, shifted by our DFT code's difference from it on single points in r²SCAN. The HSE06 value comes from the same code and supercells as its levels, with no dispersion forces. The rev-vdW-DF2 value comes from single points in VASP on r²SCAN's structures and spins, at each charge within 0.5 eV of the lowest in r²SCAN. HSE06's and rev-vdW-DF2's formation energies haven't been checked against measurements. HSE06's value rests on elemental Hf, and a hybrid is poorly suited to a metal with partly filled d bands.", "r²SCAN+rVV10": {"program": "VASP, shifted towards our DFT code", "charge": -1, "energy_eV": 4.88}, "HSE06": {"program": "our DFT code", "charge": -1, "energy_eV": 5.07, "by_charge_with_fermi_level_at_valence_band_top_eV": {"0": 5.69, "−1": 6.0}}, "rev-vdW-DF2": {"program": "VASP, shifted towards our DFT code", "charge": -1, "energy_eV": 4.32}, "agreement": {"on_the_sign": "they agree", "spread_eV": 0.75, "spread_as_percent_of_the_mean_size": 16}}, "explaining_quantities": {"about": "These are for the first supercell, and the charges that came out stable, except those whose energy is only an estimate. Each functional relaxes from the last one's structure, and stops once it's predicted to gain under 8 meV more (16 in r²SCAN, after its first step), so distances may be a few hundredths of an Å off its own minimum, or still the last one's. One k-point can split bonds that should be equal, by as much as 6% for a soft centre in a narrow gap, and so a splitting of that size doesn't show a real distortion. A guest's move off its site may be false too. Orbitals are Kohn–Sham ones at the supercell's one k-point, which misses the band edges, and count from that functional's own valence-band top with no correction for the cell's charge, so they aren't transition levels. The nearest atoms needn't all be bonded.", "host_band_edges_on_r²SCAN+rVV10's_structure_with_the_mean_potentials_aligned": {"r²SCAN+rVV10": {"valence_band_top_eV": 0.0, "conduction_band_bottom_eV": 1.35}, "HSE06": {"valence_band_top_eV": -0.3, "conduction_band_bottom_eV": 1.55}}, "host_static_permittivity_in_r²SCAN_principal_values": [5.4, 35.5, 35.5], "r²SCAN+rVV10": {"moments_and_shares": "within VASP's atomic spheres", "nearest_atoms_of_the_replaced_atom_Å": {"S": [2.54, 2.54, 2.54, 2.54, 2.54, 2.54]}, "by_charge": {"-1": {"nearest_atoms_Å": {"S": [2.71, 2.71, 2.72, 2.72, 2.72, 2.73]}, "guest_off_its_site_Å": 0.02, "largest_move_of_a_host_atom_Å": 0.2, "the_cell's_moment_μB": 0, "highest_filled_orbital": {"eV": 0.1, "percent_on_the_guest": 15}, "lowest_empty_orbital": {"eV": 1.48, "percent_on_the_guest": 0}}}}, "HSE06": {"moments_and_shares": "Hirshfeld's and Voronoi's, in our DFT code", "nearest_atoms_of_the_replaced_atom_Å": {"S": [2.54, 2.54, 2.54, 2.54, 2.54, 2.54]}, "by_charge": {"0": {"nearest_atoms_Å": {"S": [2.67, 2.67, 2.67, 2.67, 2.68, 2.68]}, "guest_off_its_site_Å": 0.01, "largest_move_of_a_host_atom_Å": 0.15, "the_cell's_moment_μB": 1, "moment_on_the_guest_μB": 0.1, "highest_filled_orbital": {"eV": -0.18, "percent_on_the_guest": 11}, "lowest_empty_orbital": {"eV": 0.4, "percent_on_the_guest": 12}}, "-1": {"nearest_atoms_Å": {"S": [2.7, 2.7, 2.71, 2.71, 2.71, 2.72]}, "guest_off_its_site_Å": 0.01, "largest_move_of_a_host_atom_Å": 0.19, "the_cell's_moment_μB": 0, "highest_filled_orbital": {"eV": 0.16, "percent_on_the_guest": 11}, "lowest_empty_orbital": {"eV": 2.0, "percent_on_the_guest": 0}}}}, "DD-RSH-CAM": {"moments_and_shares": "Hirshfeld's and Voronoi's, in our DFT code", "nearest_atoms_of_the_replaced_atom_Å": {"S": [2.54, 2.54, 2.54, 2.54, 2.54, 2.54]}, "by_charge": {"0": {"nearest_atoms_Å": {"S": [2.67, 2.67, 2.67, 2.67, 2.67, 2.68]}, "guest_off_its_site_Å": 0.01, "largest_move_of_a_host_atom_Å": 0.15, "the_cell's_moment_μB": 1, "moment_on_the_guest_μB": 0.11, "highest_filled_orbital": {"eV": -0.13, "percent_on_the_guest": 12}, "lowest_empty_orbital": {"eV": 0.69, "percent_on_the_guest": 12}}, "-1": {"nearest_atoms_Å": {"S": [2.7, 2.7, 2.71, 2.71, 2.71, 2.72]}, "guest_off_its_site_Å": 0.01, "largest_move_of_a_host_atom_Å": 0.19, "the_cell's_moment_μB": 0, "highest_filled_orbital": {"eV": 0.21, "percent_on_the_guest": 11}, "lowest_empty_orbital": {"eV": 2.21, "percent_on_the_guest": 0}}}}}, "structure": {"host": {"relaxed_in": "r²SCAN+rVV10", "relaxed_by": "our DFT code", "cell": {"a": 3.63, "c": 5.88}, "sites": [["Hf", "1a", 0, 0, 0], ["S", "2d", "1/3", "2/3", 0.2446]], "starting_structure": "a calculated one from the Materials Project"}, "defect_in_r²SCAN+rVV10": {"supercell_vectors_Å": [[10.891, 0.0, 0.0], [5.446, 9.432, 0.0], [0.0, 0.0, 11.76]], "the_16_nearest_atoms_from_the_guest_by_charge_Å": {"-1": [["S", -1.97, -1.13, 1.46], ["S", 1.96, 1.13, -1.49], ["S", 1.98, -1.13, 1.48], ["S", 0.01, 2.28, 1.49], ["S", -1.97, 1.12, -1.51], ["S", -0.01, -2.27, -1.52], ["Hf", -1.81, 3.13, -0.02], ["Hf", 1.81, -3.13, -0.03], ["Hf", 1.83, 3.15, -0.01], ["Hf", -1.83, -3.15, -0.03], ["Hf", -3.65, -0.01, -0.03], ["Hf", 3.65, 0.0, -0.02], ["S", 0.0, -4.18, 1.43], ["S", -3.63, 2.09, 1.43], ["S", 0.0, 4.18, -1.47], ["S", 3.63, -2.09, -1.48]]}}}, "notes": {"on all the methods": ["Charges from +1 to −1 were calculated, in a supercell of 54 atoms whose images lie 10.9 Å apart. There, at one mean-value k-point, away from Γ, VASP relaxed 26 defect structures with PBEsol, and then, with r²SCAN+rVV10, the best at each charge that the defect held. A relaxation stops, often at its first step in the second functional, once it is predicted to gain under 4 meV more in the first or 8 meV in the second (16 after its first step), and that gain is counted. One that runs out of steps may have up to 50 meV left. The size correction (after Kumagai and Oba) uses a static permittivity of 5 to 36 by axis. Of the structures in PBEsol, 16 began from random distortions, at charges of 0 and −1, and one of these came to no usable end. Where PBEsol left other forms near the best there, the lowest few were relaxed in r²SCAN+rVV10 too. That stage found no clearly lower state that is counted.", "Spin–orbit coupling is left out, and could move a level in the 6p shell of Bi by half an eV or more, though hardly one in its 6s shell.", "Only the nearest neighbours are listed, so longer bonds may be left out.", "Every value leaves out spin–orbit coupling, which in r²SCAN+rVV10 hardly changes the host's gap.", "The host was relaxed with its symmetry kept. On a coarser k-mesh that both codes took, VASP's gap with the supercell's PAW files differs from our DFT code's in HSE06 by −0.019 eV (−1.0%), and in DD-RSH-CAM by −0.070 eV (−3.4%). The conduction-band bottom is set by our DFT code's gap, so depths below it from VASP's cells would change by as much against VASP's own.", "DD-RSH-CAM's share of exact exchange comes from the electronic permittivity in r²SCAN, and wasn't made self-consistent. Fitted to the screening in the random-phase approximation on r²SCAN's bands, its inverse range is 1.31 Å⁻¹.", "The search can still miss a lower structure. In 91 settled defects of a random sample, twelve further random starting structures at each charge that they held lowered the least energy at some Fermi level by over 0.1 eV in 11, in r²SCAN's first supercell. The median of those falls was 0.4 eV (17% of the gap), and the largest 1.9 eV. Counting unstable charges too, 27 of 424 states fell by over 0.1 eV. This record's values include no such further random structures.", "To scale any error here, 0.1 eV is 5.4% of this crystal's gap in HSE06. The tests and other runs of ours that the methods' notes cite mostly used earlier builds of the programs."], "on r²SCAN+rVV10": ["Aligned by the mean electrostatic potential, HSE06's valence-band top lies 0.30 eV below r²SCAN+rVV10's, and its conduction-band bottom 0.20 eV above r²SCAN+rVV10's, whose gap is 1.35 eV with the supercell's settings. Unless it is said below, a deep level stays put while those edges move, so its depth changes by that edge's shift.", "With r²SCAN+rVV10, VASP also relaxed the states that are stable or nearly so in a larger supercell, of 108 atoms whose images lie 13.9 Å apart, and corrected them likewise. That changed their energies by −0.16 eV at −1. In that cell they and the perfect crystal were last relaxed with four k-points in place of one, which by itself changed their energies by up to 0.01 eV. The results include those changes, while the structures are the first cell's. Any other charge takes the change of the nearest one that was repeated. Counting from the valence-band top, the first cell alone gave (0/−1) not settled. A still larger cell might move the formation energy by up to as much again, either way.", "The level (0/−1) isn't settled: at a charge of 0, the search for a trapped hole found, as its lowest, one that has at most a quarter of its orbital on any one atom, and whose depth this method can't give. Such a carrier can still be a small polaron that one atom shares with its neighbours. By r²SCAN or r²SCAN+rVV10, with the self-interaction taken out, most that we examined had over two thirds of their orbital on seven atoms. It isn't known whether the defect can turn positive.", "At a charge of −1, it has 6 S at 2.72 Å, where Hf had 6 S at 2.54 Å.", "These further numbers aren't settled. A state at a charge of 0 isn't counted, since a carrier might trap itself more deeply. If it is counted, then by r²SCAN+rVV10's own states, at 0 and −1, (0/−1) lies 0.34 eV above the valence-band top. At a charge of 0 the search for a trapped hole found one that is bound by 0.40 eV, but only 16% of it lies on its leading atom. The distortion that traps the hole costs 0.29 eV, so that its light would peak at 1.16 eV.", "By a count of its electrons it could be a donor, but no run at a positive charge gave a state that is counted. r²SCAN's valence band lies above HSE06's, and may cover a donor level. So any level near that band may be wrong, and a positive charge may be stable.", "These numbers aren't settled, and are only for information. With the Fermi level at the valence-band top, the formation energy came out at 1.57 eV or less at a charge of 0. A bound isn't a run's energy, but that of the next charge with a weakly bound carrier added.", "With the Fermi level less than 0.26 eV below the conduction-band bottom its energy is below zero, so it would form until it had pushed the Fermi level back.", "The chemical potentials rest on energies at 0 K in r²SCAN+rVV10, by our DFT code, of the elements, the host and any competing phases, each relaxed within its symmetry and searched for lower magnetic states in small cells. Those phases were picked from lists of known and predicted crystals by earlier calculations and learned potentials' estimates, so one may have been missed. Unmeasured cells that seem to be only the host with a little of the guest weren't counted."], "on HSE06": ["Our DFT code then relaxed the perfect cell and three of the defect's structures in HSE06, on the same lattice but without dispersion forces. The perfect cell's atoms moved by up to 0.01 Å, which gained 0.01 eV, and the defect's structures were given the same moves beforehand. The valence-band top and the gap of 1.86 eV are HSE06's by our DFT code for the crystal's own cell, whose atoms were relaxed likewise, but on a k-mesh and with its symmetry kept. That widened the gap by 0.01 eV.", "At each structure's end our DFT code searched for a lower electronic state, with the net spin free. The atoms were held in that search, so it can miss a state that is lower only once they have moved. For the states that count it found none more than 0.03 eV lower.", "With r²SCAN+rVV10, VASP also relaxed the states that are stable or nearly so in a larger supercell, of 108 atoms whose images lie 13.9 Å apart, and corrected them likewise. That changed their energies by −0.16 eV at −1. In that cell they and the perfect crystal were last relaxed with four k-points in place of one, which by itself changed their energies by up to 0.01 eV. HSE06 wasn't run in that cell, and its energies at those charges are given the same changes. Any other charge takes the change of the nearest one that was repeated.", "As the Fermi level rises through the gap, the defect's charge goes from 0 to −1. (0/−1) lies 0.30 eV above the valence-band top and 1.56 eV below the conduction-band bottom. No positive state was found to be stable in the gap.", "Counting from the valence-band top, the study from r²SCAN+rVV10's energies, in HSE06's gap of 1.85 eV on r²SCAN's structure, has (0/−1) not settled.", "At a charge of 0, with one unpaired electron and 56% of the atoms' spin on four S and one Bi, it has 6 S at 2.68 Å, where Hf had 6 S at 2.55 Å. At a charge of −1, it has 6 S at 2.71 Å, where Hf had 6 S at 2.55 Å.", "The defect's own relaxation in HSE06 gained 0.11 eV at 0 and 0.03 eV at −1. At a charge of 0 the hybrid started from a structure that may spread the hole too far in so polar a crystal, so its level may be deeper.", "At a charge of 0 the defect can capture an electron from the conduction-band bottom, which frees 1.56 eV. The atoms then move, by 1.7 amu^½ Å in mass-weighted distance, and give 0.30 eV to phonons, so the emission peaks at 1.26 eV. Of that relaxation, 0.18 eV is the correction for the cell's size, mostly for the ions' polarisation beyond it. The motion and its forces are only those within the cell. By the forces that set off that motion, the phonons' mean energy is 32 meV, and so the Huang–Rhys factor is 9.3. That makes the band 0.23 eV wide at half its height in the cold, and 0.31 eV at 300 K. The two states' parabolas cross 1.3 eV up, which is the classical barrier to capture without light. Any error in HSE06's gap passes into these energies. Stiff modes rule the phonons' mean energy, so the Huang–Rhys factor is a lower bound. This hybrid's light, as it's calculated here, wasn't checked against measurement. This capture's relaxation rests on one k-point in the first supercell, and has no usable check on more. ", "The study in r²SCAN has this doubt. By a count of its electrons it could be a donor, but no run at a positive charge gave a state that is counted. r²SCAN's valence band lies above HSE06's, and may cover a donor level. So any level near that band may be wrong, and a positive charge may be stable."], "on DD-RSH-CAM": ["Our DFT code then relaxed the perfect cell and three of the defect's structures in DD-RSH-CAM, on the same lattice but without dispersion forces. The perfect cell's atoms moved by up to 0.01 Å, which gained 0.02 eV, and the defect's structures were given the same moves beforehand. The valence-band top and the gap of 2.07 eV are DD-RSH-CAM's by our DFT code for the crystal's own cell, whose atoms were relaxed likewise, but on a k-mesh and with its symmetry kept. That hardly changed the gap. DD-RSH-CAM's share of exact exchange falls from 100% at short range to 13% at long range, which is the inverse of the crystal's electronic permittivity, and is half way between at 0.4 Å. Where a band edge is made of d levels whose shell isn't full, DD-RSH-CAM's gap can be far too wide: by 1 to 3 eV in the monoxides from MnO to NiO (Liu et al., 2020, J. Phys.: Condens. Matter 32, 015502). In our tests it is 0.7 eV too wide in TiO₂, whose shell is empty, and in LiCoO₂, whose cobalt has no moment, it is 6.5 eV where HSE06 gives 4.2.", "At each structure's end our DFT code searched for a lower electronic state, with the net spin free. The atoms were held in that search, so it can miss a state that is lower only once they have moved. For the states that count it found none more than 0.03 eV lower.", "With r²SCAN+rVV10, VASP also relaxed the states that are stable or nearly so in a larger supercell, of 108 atoms whose images lie 13.9 Å apart, and corrected them likewise. That changed their energies by −0.16 eV at −1. In that cell they and the perfect crystal were last relaxed with four k-points in place of one, which by itself changed their energies by up to 0.01 eV. DD-RSH-CAM wasn't run in that cell, and its energies at those charges are given the same changes. Any other charge takes the change of the nearest one that was repeated.", "No positive state was found to be stable in the gap.", "Counting from the valence-band top, the study from r²SCAN+rVV10's energies, in HSE06's gap of 1.9 eV, has (0/−1) not settled.", "At a charge of 0, with one unpaired electron and 56% of the atoms' spin on four S and one Bi, it has 6 S at 2.67 Å, where Hf had 6 S at 2.55 Å. At a charge of −1, it has 6 S at 2.71 Å, where Hf had 6 S at 2.55 Å.", "The defect's own relaxation in DD-RSH-CAM gained 0.11 eV at 0 and 0.02 eV at −1. At a charge of 0 the hybrid started from a structure that may spread the hole too far in so polar a crystal, so its level may be deeper.", "The atoms then move, by 1.6 amu^½ Å in mass-weighted distance, and give 0.30 eV to phonons, so the emission peaks at 1.30 eV. Of that relaxation, 0.18 eV is the correction for the cell's size, mostly for the ions' polarisation beyond it. The motion and its forces are only those within the cell. By the forces that set off that motion, the phonons' mean energy is 32 meV, and so the Huang–Rhys factor is 9.1. That makes the band 0.23 eV wide at half its height in the cold, and 0.31 eV at 300 K. The two states' parabolas cross 1.4 eV up, which is the classical barrier to capture without light. Any error in DD-RSH-CAM's gap passes into these energies. Stiff modes rule the phonons' mean energy, so the Huang–Rhys factor is a lower bound. This hybrid's light, as it's calculated here, wasn't checked against measurement. This capture's relaxation rests on one k-point in the first supercell, and has no usable check on more. ", "The study in r²SCAN has this doubt. By a count of its electrons it could be a donor, but no run at a positive charge gave a state that is counted. r²SCAN's valence band lies above HSE06's, and may cover a donor level. So any level near that band may be wrong, and a positive charge may be stable."]}, "run_times": ["HSE06 single point, with a search for lower states, in our DFT code, 2 runs (54 atoms): 120 to 207 s each on 8 vCPUs (AMD EPYC, Intel Xeon).", "HSE06 relaxation, with a search for lower states, in our DFT code, 4 runs (54 atoms): 173 to 3,293 s each on 8 vCPUs (AMD EPYC, Intel Xeon).", "HSE06 band edges of the host in our DFT code (3 atoms): 7 s on 16 vCPUs (AMD EPYC).", "HSE06 relaxation of the host's own cell in our DFT code (3 atoms): 13 s on 8 vCPUs (Intel Xeon).", "HSE06 band edges of the host in our DFT code (3 atoms): 11 s on 8 vCPUs (AMD EPYC).", "DD-RSH-CAM single point, with a search for lower states, in our DFT code, 2 runs (54 atoms): 212 to 289 s each on 8 vCPUs (AMD EPYC, Intel Xeon).", "DD-RSH-CAM relaxation, with a search for lower states, in our DFT code, 4 runs (54 atoms): 166 to 3,178 s each on 8 vCPUs (AMD EPYC, Intel Xeon).", "DD-RSH-CAM band edges of the host in our DFT code (3 atoms): 7 s on 16 vCPUs (AMD EPYC).", "DD-RSH-CAM relaxation of the host's own cell in our DFT code (3 atoms): 11 s on 8 vCPUs (AMD EPYC).", "DD-RSH-CAM band edges of the host in our DFT code (3 atoms): 16 s on 8 vCPUs (Intel Xeon).", "HSE06 single point of a reference in our DFT code, 2 runs (2 atoms): 16 to 21 s each on 8 vCPUs (AMD EPYC).", "r²SCAN+rVV10 single point, with a search for lower states, in our DFT code, 2 runs (54 atoms): 77 to 132 s each on 8 vCPUs (Intel Xeon).", "r²SCAN+rVV10 single point of a reference in our DFT code, 2 runs (2 atoms): 6 to 22 s each on 8 vCPUs (Intel Xeon)."]}